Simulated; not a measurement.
{"formula": "ZrSnBi", "space_group": "P4/nmm", "property": "surface energy and work function", "of": {"face": "(0 0 1)", "termination": "Bi, with Zr at 1.08 Å beneath it as cut"}, "method": {"name": "r²SCAN+rVV10 on a slab", "program": "dft", "known_error": "In our r²SCAN tests, work functions were 0.2 eV too low on average and up to 0.7 (37 faces of 16 crystals), and five elements' mean surface energies within 21% of measurement; compounds' are untested."}, "notes": ["The surface stress is rough: in our test on one face of a metal, it went from 0.8 to 1.9 N/m with the mesh and the thickness.", "The cut breaks 12.0 Zr–Bi (3.20 Å) bonds per nm², for the two new faces together.", "The slab is bare and stoichiometric. A learned potential (PET-OMat) chose its cut and starting positions, from which r²SCAN+rVV10 relaxed it. A reconstruction may have been missed, and no other thickness was tried.", "The values leave out spin–orbit coupling."], "structure": {"origin_choice": 2, "cell": {"a": 4.082, "c": 8.912}, "sites": [["Zr", "2c", 0.25, 0.25, 0.2599], ["Sn", "2a", 0.75, 0.25, 0], ["Bi", "2c", 0.25, 0.25, 0.6191]], "relaxed_in": "r²SCAN+rVV10", "starting_structure": "a calculated one from the Alexandria database", "slab": {"atoms": 12, "thickness_A": 17.8, "surface_cell": {"a": 4.08, "b": 4.08, "gamma": 90.0}}}, "values": {"surface_energy_J_per_m2": 0.83, "work_function_eV": 4.55, "tensile_surface_stress_averaged_over_directions_N_per_m": 0.2, "outer_atoms_move_out_from_slab_middle_A": {"Bi": -0.14}}, "ground_state": {"method": "r²SCAN+rVV10", "program": "dft", "energy_above_hull_meV_per_atom": 0, "magnetic_order": "none"}, "run_times": {"this_property": ["The learned potential PET-OMat, first guess at the structure, which DFT may not use (6 atoms): 10 s on 4 vCPUs (AMD EPYC).", "The learned potential PET-OMat, screening and relaxations of candidate slabs, 3 runs (at most 112 atoms): from 32 s (1 face) to 2.9 min (12 faces) on 16 vCPUs, summing to 4.0 min.", "r²SCAN+rVV10 relaxation in a fixed cell, 4 runs (cell with vacuum): from 11 s (12 atoms, 81 k-points, 4 steps) to 2.5 min (48 atoms, 27 k-points, 6 steps) on 16 vCPUs, summing to 3.9 min.", "r²SCAN+rVV10 single point, 8 runs: from 11 s (12 atoms, 196 k-points, cell with vacuum) to 2.6 min (48 atoms, 56 k-points, cell with vacuum) on 16 vCPUs (Intel Xeon), summing to 5.7 min.", "Together these used 3.6 vCPU-hours.", "These runs were for 4 cuts of its faces together."]}}